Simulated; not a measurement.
{"formula": "Ag2CdGeTe4", "space_group": "I-4", "property": "infrared spectrum", "method": {"name": "r²SCAN+rVV10, from the harmonic vibrations at Γ and the Born charges, with the response to a field in r²SCAN", "program": "dft", "known_error": "In our tests of r²SCAN on 200 measured infrared and Raman lines of 41 crystals, half of the frequencies were within 1.6% and nine in ten within 7%, soft ones worst, but no intensity was compared with a measurement."}, "notes": ["By symmetry, the optical modes are 3A, seen in Raman spectra alone; and 6B + 6E, seen in both Raman and infrared spectra.", "Only a few kinds of bond are examined in naming a mode's motion, so it may also stretch others.", "The lines are at their harmonic, transverse frequencies. Stability away from Γ wasn't calculated. Intensities are areas, averaged over directions and for a mole of the formula as it's written. A relative one has the largest as 100, and is null where symmetry forbids the line. Brackets give the direction of the field that is absorbed. Only the main shares of the kinetic energy are given.", "The remaining notes are on the crystal's structure and ground state.", "The ground state's two gaps alone don't show whether spin–orbit coupling has inverted the bands.", "r²SCAN+rVV10 puts Cu's and Ag's filled d levels too high, so such a compound's gap is typically 0.6 to 1.1 eV too narrow, and can close.", "With spin–orbit coupling a gap in r²SCAN+rVV10 is usually too narrow, unless the bands are inverted, so it needn't be nearer the real one than the gap without."], "caution": "Some of these results are doubtful; see the notes after them.", "structure": {"cell": {"a": 6.387, "c": 12.422}, "sites": [["Ag", "2a", 0, 0, 0], ["Ag", "2c", 0, 0.5, 0.25], ["Cd", "2b", 0, 0, 0.5], ["Ge", "2d", 0, 0.5, 0.75], ["Te", "8g", 0.2334, 0.2579, 0.8699]], "relaxed_in": "r²SCAN+rVV10", "starting_structure": "a calculated one, made by putting other elements into a structure from the Materials Project or the Crystallography Open Database and relaxing it with the learned potential PET-OMat"}, "values": {"infrared_active_lines": 12, "strongest_line_cm-1": 213, "its_intensity_km_per_mol": 275, "total_intensity_km_per_mol": 770, "highest_polar_longitudinal_frequency_cm-1": 221, "lines": [{"frequency_cm-1": 20, "symmetry": "E (⊥ c)", "relative_intensity": 0, "raman_active": true, "kinetic_energy": "Ag 48%, Te 41%"}, {"frequency_cm-1": 41, "symmetry": "B (∥ c)", "relative_intensity": 0, "raman_active": true, "kinetic_energy": "Ag 34%, Cd 33%, Te 32%"}, {"frequency_cm-1": 55, "symmetry": "E (⊥ c)", "relative_intensity": 3, "raman_active": true, "kinetic_energy": "Te 43%, Cd 24%, Ag 20%"}, {"frequency_cm-1": 55, "symmetry": "B (∥ c)", "relative_intensity": 0, "raman_active": true, "kinetic_energy": "Ag 59%, Te 29%"}, {"frequency_cm-1": 106, "symmetry": "E (⊥ c)", "relative_intensity": 19, "raman_active": true, "kinetic_energy": "Ag 65%, Te 19%", "motion": "stretches Ag–Te"}, {"frequency_cm-1": 119, "symmetry": "B (∥ c)", "relative_intensity": 4, "raman_active": true, "kinetic_energy": "Ag 39%, Te 34%, Cd 20%", "motion": "stretches Ag–Te"}, {"frequency_cm-1": 121, "symmetry": "A", "relative_intensity": null, "raman_active": true, "kinetic_energy": "Te 100%", "motion": "stretches Ag–Te"}, {"frequency_cm-1": 123, "symmetry": "A", "relative_intensity": null, "raman_active": true, "kinetic_energy": "Te 100%"}, {"frequency_cm-1": 128, "symmetry": "B (∥ c)", "relative_intensity": 31, "raman_active": true, "kinetic_energy": "Te 55%, Ag 32%", "motion": "stretches Ag–Te"}, {"frequency_cm-1": 137, "symmetry": "E (⊥ c)", "relative_intensity": 13, "raman_active": true, "kinetic_energy": "Te 59%, Ag 39%", "motion": "stretches Ag–Te"}, {"frequency_cm-1": 139, "symmetry": "A", "relative_intensity": null, "raman_active": true, "kinetic_energy": "Te 100%"}, {"frequency_cm-1": 150, "symmetry": "E (⊥ c)", "relative_intensity": 51, "raman_active": true, "kinetic_energy": "Te 55%, Cd 41%"}, {"frequency_cm-1": 162, "symmetry": "B (∥ c)", "relative_intensity": 9, "raman_active": true, "kinetic_energy": "Te 67%, Cd 21%", "motion": "stretches Ag–Te"}, {"frequency_cm-1": 213, "symmetry": "E (⊥ c)", "relative_intensity": 100, "raman_active": true, "kinetic_energy": "Ge 72%, Te 27%", "motion": "stretches Ge–Te"}, {"frequency_cm-1": 215, "symmetry": "B (∥ c)", "relative_intensity": 48, "raman_active": true, "kinetic_energy": "Ge 73%, Te 26%", "motion": "stretches Ge–Te"}]}, "ground_state": {"method": "r²SCAN+rVV10", "program": "dft", "energy_above_hull_meV_per_atom": 6, "magnetic_order": "none"}, "notes_on_the_results": {"notes": ["The Born charges, as means over directions and each element's atoms, are 1.15 for Ag, 2.29 for Cd, 2.46 for Ge and −1.76 for Te. A line's dipole needn't follow from the mean Born charges, since their principal values run from −2.51 to −1.20 for Te.", "Spin–orbit coupling more than halves the gap in r²SCAN+rVV10, so these values, which leave it out, may be far off."]}, "run_times": {"this_property": ["r²SCAN+rVV10 finite-difference Γ-point phonons with their ground state (8 atoms, 144 k-points): 2.2 min on 16 vCPUs (AMD EPYC).", "r²SCAN DFPT permittivity and Born charges with their ground state (8 atoms, 144 k-points, further k-points of its own for the field's response): 75 s on 16 vCPUs (AMD EPYC).", "Together these used 56 vCPU-minutes."]}}